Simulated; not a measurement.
{"material": "amorphous Si₉₂Al₈ oxynitride with 75% N", "family": "silicate glasses and oxynitrides", "design": {"base": "Si", "second": "Al", "second_percent": 8, "third": null, "third_percent": 0, "fourth": null, "fourth_percent": 0, "nitrogen": 75}, "nominal_atomic_percent": {"Al": 3.3, "N": 44.08, "O": 14.69, "Si": 37.93}, "method": "One cell of this glass, which learned potentials quenched from the melt and DFT then relaxed. One cell's values scatter about the glass's. Springs kept the hot anions from pairing. So fast a quench leaves more disorder than a real glass has, and the composition may really crystallise or unmix. VASP then calculated the cells in r²SCAN+rVV10 at one k-point, without spin. A cell counts as relaxed if no force is over 0.15 eV/Å. A learned potential proposes how the ions follow a strain or a field, and directions in which it slides are pinned. That can leave one cell's modulus a fifth too high. The moduli are Voigt's averages, an upper bound. Neighbours are counted within 1.32 times the cation's usual distance to its three nearest anions, and their means are over the cations. The mean bond length averages each kind of bond's median. The formation energy is from the elements' crystals and molecules, whose runs had their own cutoff and k-meshes, with no correction. The electrons' responses are plain r²SCAN's. The spectrum is of independent electrons on a finer mesh, with the empty bands raised by HSE06's shift. Tauc's line is fitted where α is 30,000 to 200,000 per cm, and no gap is given where it ends well below the cells' lowest transitions. The index is at 633 nm, from ε∞ in a finite field, with that spectrum's dispersion.", "check_against_measurements": {"summary": "Against measurements on dense films and bulk glasses of oxides and oxynitrides, this method's mean error, and its root-mean-square error in a change, were: density 1% low and 5% (45 cases); Young's modulus 18% low and 21% (29 cases); index 1% high and 3% (34 cases); dielectric constant κ 3% low and 37% (76 cases); Tauc gap 13% low and 23% (31 cases, and 1 with no value). Over amorphous materials of all sorts, they were 1% high and 2% for 50 bond lengths, and 1% high and 13% for 53 coordination numbers. No formation energy or thermal conductivity was compared.", "properties": {"density": {"bar": "met", "least_change_taken_as_resolved": "12%"}, "Young's modulus": {"bar": "missed, with an error in a change of 21% (23% among films), against a bar of 11% and 64% for predicting no change", "least_change_taken_as_resolved": "26%"}, "refractive index": {"bar": "missed, with an error in a change of 4.1% among films, against a bar of 3.5% and 19% for predicting no change", "least_change_taken_as_resolved": "7%"}, "dielectric constant κ": {"bar": "missed, with an error in a change of 37% (45% among films), against a bar of 15% and 90% for predicting no change", "least_change_taken_as_resolved": "45%"}, "Tauc gap": {"bar": "missed, with an error in a change of 23%, against a bar of 9% and 39% for predicting no change", "least_change_taken_as_resolved": "26%"}, "mean bond length": {"bar": "missed, with an error in a change of 2.7% among films, against a bar of 2% and 22% for predicting no change", "least_change_taken_as_resolved": "4%"}, "mean coordination number": {"bar": "missed, with an error in a change of 13% (15% among films), against a bar of 10% and 69% for predicting no change", "least_change_taken_as_resolved": "17%"}}}, "atoms_in_the_cell": {"Al": 3, "N": 45, "O": 15, "Si": 39}, "density_g_per_cm3": 3.014, "youngs_modulus_gpa": 221.289, "mean_coordination": 4.119, "mean_bond_length_angstrom": 1.735, "formation_energy_ev_per_atom": -1.492, "static_dielectric_constant": 8.303, "refractive_index": 1.937, "tauc_gap_ev": 5.064, "bulk_modulus_gpa": 157.528, "shear_modulus_gpa": 87.406, "electronic_dielectric_constant": 3.659, "hse06_gap_between_levels_at_gamma_ev": 4.602, "failures": [], "structure_from_the_learned_potential": {"cubic_cell_side_angstrom": 10.409, "positions_angstrom": {"Al": [[9.262, 6.604, 5.792], [1.204, 8.054, 9.409], [4.195, 0.619, 7.107]], "N": [[9.038, 2.698, 0.849], [2.122, 3.789, 8.789], [5.632, 4.539, 5.786], [8.24, 9.703, 4.298], [8.989, 7.096, 3.945], [4.119, 5.33, 10.192], [2.609, 4.988, 2.181], [5.945, 1.633, 7.12], [2.516, 6.843, 8.781], [9.682, 4.465, 8.508], [7.863, 2.127, 8.849], [9.004, 2.166, 4.008], [4.704, 5.974, 3.7], [6.506, 4.33, 8.034], [0.601, 3.287, 2.602], [0.591, 6.98, 6.281], [0.983, 5.352, 0.12], [9.847, 7.411, 9.497], [1.389, 9.629, 0.048], [6.21, 9.146, 6.034], [7.68, 8.89, 8.061], [10.356, 8.627, 2.444], [8.405, 3.013, 6.563], [10.293, 5.75, 2.431], [2.683, 0.883, 8.338], [2.423, 9.787, 2.892], [6.599, 3.477, 0.24], [5.308, 6.95, 7.439], [7.586, 4.682, 2.657], [1.97, 7.022, 3.87], [0.229, 1.762, 8.977], [3.864, 10.401, 5.402], [4.997, 3.833, 2.08], [4.581, 2.581, 9.634], [0.406, 0.897, 2.118], [1.857, 1.547, 4.505], [3.156, 5.709, 6.2], [5.542, 8.074, 9.868], [3.303, 3.709, 4.453], [6.343, 0.425, 0.024], [3.699, 2.697, 6.879], [0.362, 9.387, 8.12], [8.977, 10.292, 10.209], [3.69, 7.557, 1.597], [0.758, 3.174, 6.314]], "O": [[8.504, 0.45, 6.523], [6.011, 6.233, 1.348], [9.218, 8.422, 6.184], [8.555, 5.353, 0.267], [7.723, 8.788, 1.756], [4.892, 9.777, 8.307], [9.402, 4.782, 4.845], [6.278, 0.973, 4.367], [7.801, 6.188, 6.597], [7.923, 0.871, 2.188], [4.061, 10.021, 0.785], [2.989, 2.229, 2.104], [1.117, 9.584, 5.381], [2.919, 8.091, 6.465], [5.075, 9.304, 3.27]], "Si": [[5.116, 9.679, 10.021], [9.106, 8.905, 8.997], [1.007, 4.715, 1.743], [3.211, 2.488, 8.571], [7.823, 0.869, 3.854], [3.249, 6.439, 2.805], [6.277, 2.031, 9.782], [2.366, 10.327, 4.592], [5.884, 5.206, 2.6], [6.336, 5.657, 6.944], [2.372, 2.803, 5.589], [8.921, 5.446, 3.369], [4.954, 3.912, 0.324], [0.585, 3.315, 8.103], [2.465, 5.314, 9.587], [7.889, 9.386, 6.112], [3.49, 3.635, 2.76], [4.203, 5.024, 5.06], [9.215, 1.599, 9.88], [9.594, 3.166, 5.362], [0.407, 8.696, 6.526], [3.858, 9.197, 2.174], [9.687, 2.166, 2.358], [8.143, 3.818, 8.057], [3.589, 6.905, 7.42], [0.357, 7.181, 3.192], [1.591, 1.889, 2.853], [5.428, 3.252, 6.915], [1.026, 9.785, 1.738], [1.248, 0.292, 9.029], [4.828, 6.876, 0.401], [5.374, 9.99, 4.755], [7.631, 1.605, 7.157], [2.092, 6.899, 5.58], [7.953, 4.046, 1.005], [7.685, 10.208, 0.938], [8.711, 8.639, 3.095], [9.849, 5.733, 9.779], [6.037, 8.508, 7.847]]}}, "structure_relaxed_by_dft": {"cubic_cell_side_angstrom": 10.408, "positions_angstrom": {"Al": [[9.257, 6.607, 5.796], [1.196, 8.053, 9.4], [4.207, 0.635, 7.098]], "N": [[9.03, 2.696, 0.841], [2.119, 3.785, 8.798], [5.638, 4.541, 5.791], [8.241, 9.695, 4.296], [8.967, 7.091, 3.945], [4.116, 5.335, 10.187], [2.609, 4.989, 2.181], [5.943, 1.631, 7.086], [2.506, 6.848, 8.786], [9.682, 4.462, 8.522], [7.847, 2.122, 8.85], [8.995, 2.165, 4.012], [4.708, 5.969, 3.704], [6.505, 4.331, 8.038], [0.584, 3.284, 2.595], [0.588, 6.978, 6.262], [0.98, 5.358, 0.126], [9.84, 7.409, 9.475], [1.379, 9.618, 0.048], [6.215, 9.139, 6.016], [7.68, 8.91, 8.039], [10.355, 8.623, 2.453], [8.415, 3.013, 6.576], [10.304, 5.746, 2.449], [2.682, 0.886, 8.335], [2.423, 9.783, 2.892], [6.599, 3.49, 0.235], [5.31, 6.957, 7.432], [7.588, 4.681, 2.662], [1.98, 7.023, 3.874], [0.225, 1.754, 8.968], [3.864, 10.39, 5.401], [4.997, 3.834, 2.081], [4.59, 2.59, 9.633], [0.407, 0.895, 2.114], [1.861, 1.547, 4.507], [3.166, 5.713, 6.209], [5.532, 8.066, 9.871], [3.308, 3.711, 4.458], [6.343, 0.418, 0.036], [3.699, 2.7, 6.881], [0.366, 9.388, 8.114], [8.973, 10.289, 10.2], [3.68, 7.558, 1.597], [0.761, 3.169, 6.318]], "O": [[8.508, 0.458, 6.511], [6.005, 6.22, 1.348], [9.22, 8.424, 6.177], [8.557, 5.365, 0.278], [7.719, 8.778, 1.754], [4.902, 9.785, 8.301], [9.405, 4.779, 4.85], [6.275, 0.964, 4.345], [7.811, 6.18, 6.619], [7.961, 0.861, 2.189], [4.049, 10.02, 0.77], [2.971, 2.24, 2.101], [1.116, 9.587, 5.379], [2.903, 8.095, 6.486], [5.077, 9.296, 3.257]], "Si": [[5.121, 9.671, 10.019], [9.102, 8.91, 8.991], [1.009, 4.712, 1.746], [3.215, 2.49, 8.577], [7.826, 0.864, 3.856], [3.252, 6.439, 2.807], [6.279, 2.03, 9.806], [2.366, 10.328, 4.59], [5.885, 5.204, 2.611], [6.338, 5.657, 6.954], [2.375, 2.807, 5.591], [8.926, 5.443, 3.373], [4.956, 3.922, 0.326], [0.581, 3.308, 8.108], [2.461, 5.316, 9.59], [7.897, 9.388, 6.103], [3.491, 3.637, 2.762], [4.208, 5.024, 5.067], [9.209, 1.599, 9.876], [9.594, 3.158, 5.367], [0.411, 8.692, 6.522], [3.853, 9.197, 2.164], [9.668, 2.149, 2.351], [8.14, 3.824, 8.062], [3.59, 6.908, 7.433], [0.36, 7.178, 3.205], [1.578, 1.891, 2.857], [5.432, 3.251, 6.915], [1.027, 9.783, 1.742], [1.252, 0.288, 9.032], [4.821, 6.875, 0.407], [5.369, 9.985, 4.742], [7.627, 1.605, 7.156], [2.098, 6.894, 5.582], [7.952, 4.052, 1.007], [7.688, 10.199, 0.935], [8.708, 8.631, 3.091], [9.849, 5.737, 9.779], [6.039, 8.524, 7.798]]}}, "run_times": ["melt and quench on the learned potential PET-MAD-S 1.6 (with VASP's single points, to correct its pressure), 6 runs (102 to 104 atoms): 3,690 to 4,041 s each on 4 vCPUs (Intel Xeon).", "r²SCAN+rVV10 relaxation in VASP, 6 runs (102 to 104 atoms): 259 to 1,552 s each on 16 vCPUs (AMD EPYC, Intel Xeon).", "r²SCAN response to a field in VASP, 4 runs (102 to 104 atoms): 747 to 989 s each on 16 vCPUs (AMD EPYC, Intel Xeon).", "r²SCAN+rVV10 force constants in VASP, 4 runs (102 to 104 atoms): 469 to 627 s each on 16 vCPUs (AMD EPYC).", "r²SCAN+rVV10 elastic constants in VASP, 6 runs (102 to 104 atoms): 519 to 947 s each on 16 vCPUs (AMD EPYC, Intel Xeon).", "HSE06 levels in VASP, 4 runs (102 to 104 atoms): 75 to 125 s each on 16 vCPUs (AMD EPYC, Intel Xeon).", "r²SCAN optical spectrum in VASP, 4 runs (102 to 104 atoms): 417 to 841 s each on 16 vCPUs (AMD EPYC)."]}